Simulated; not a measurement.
{"material": "amorphous Zn₅₆In₂₄Si₂₀ oxide", "family": "amorphous oxide semiconductors", "design": {"base": "Zn", "second": "Si", "second_percent": 20, "third": "In", "third_percent": 24, "fourth": null, "fourth_percent": 0}, "nominal_atomic_percent": {"In": 10.34, "O": 56.9, "Si": 8.62, "Zn": 24.14}, "method": "One cell of this glass, which learned potentials quenched from the melt and DFT then relaxed. One cell's values scatter about the glass's. Springs kept the hot anions from pairing. So fast a quench leaves more disorder than a real glass has, and the composition may really crystallise or unmix. VASP then calculated the cells in r²SCAN+rVV10 at one k-point, without spin. A cell counts as relaxed if no force is over 0.15 eV/Å. A learned potential proposes how the ions follow a strain or a field, and directions in which it slides are pinned. That can leave one cell's modulus a fifth too high. The moduli are Voigt's averages, an upper bound. Neighbours are counted within 1.32 times the cation's usual distance to its three nearest anions, and their means are over the cations. The mean bond length averages each kind of bond's median. The formation energy is from the elements' crystals and molecules, whose runs had their own cutoff and k-meshes, with no correction. The electrons' responses are plain r²SCAN's. ε∞ is from our DFT code, by perturbation theory on a 3×3×3 mesh, with the cells as VASP had relaxed them. The ions' part of κ is VASP's, with Born charges from a finite field at one k-point. The spectrum is VASP's, of independent electrons on a 3×3×3 mesh, with the empty bands raised by HSE06's shift. Tauc's line is fitted where α is 30,000 to 200,000 per cm, and no gap is given where it ends well below the cells' lowest transitions. The index is at 633 nm, from our DFT code's ε∞, with that spectrum's dispersion.", "check_against_measurements": {"summary": "Against measurements on dense films and bulk glasses of oxides and oxynitrides, this method's mean error, and its root-mean-square error in a change, were: density 1% low and 5% (45 cases); Young's modulus 18% low and 21% (29 cases); index 1% high and 3% (34 cases); dielectric constant κ 3% low and 37% (76 cases); Tauc gap 13% low and 23% (31 cases, and 1 with no value). Over amorphous materials of all sorts, they were 1% high and 2% for 50 bond lengths, and 1% high and 13% for 53 coordination numbers. No formation energy or thermal conductivity was compared. Those cases had ε∞ from VASP's finite field at one k-point, so the index and κ with our DFT code's ε∞ haven't been compared with measurements.", "properties": {"density": {"bar": "met", "least_change_taken_as_resolved": "12%"}, "Young's modulus": {"bar": "missed, with an error in a change of 21% (23% among films), against a bar of 11% and 64% for predicting no change", "least_change_taken_as_resolved": "26%"}, "refractive index": {"bar": "missed, with an error in a change of 4.1% among films, against a bar of 3.5% and 19% for predicting no change", "least_change_taken_as_resolved": "7%"}, "dielectric constant κ": {"bar": "missed, with an error in a change of 37% (45% among films), against a bar of 15% and 90% for predicting no change", "least_change_taken_as_resolved": "57%"}, "mean bond length": {"bar": "missed, with an error in a change of 2.7% among films, against a bar of 2% and 22% for predicting no change", "least_change_taken_as_resolved": "4%"}, "mean coordination number": {"bar": "missed, with an error in a change of 13% (15% among films), against a bar of 10% and 69% for predicting no change", "least_change_taken_as_resolved": "17%"}}}, "atoms_in_the_cell": {"In": 10, "O": 57, "Si": 9, "Zn": 24}, "density_g_per_cm3": 5.244, "youngs_modulus_gpa": 97.493, "mean_coordination": 4.628, "mean_bond_length_angstrom": 1.978, "formation_energy_ev_per_atom": -2.0, "static_dielectric_constant": 12.43, "refractive_index": 1.944, "bulk_modulus_gpa": 93.448, "shear_modulus_gpa": 36.759, "electronic_dielectric_constant": 3.648, "hse06_gap_between_levels_at_gamma_ev": 2.966, "failures": [], "structure_from_the_learned_potential": {"cubic_cell_side_angstrom": 10.86, "positions_angstrom": {"In": [[10.306, 3.098, 10.287], [1.646, 2.04, 7.74], [6.349, 0.456, 2.098], [6.832, 1.74, 9.831], [9.392, 10.318, 0.408], [3.662, 8.364, 5.351], [0.482, 5.578, 8.308], [4.041, 1.606, 5.406], [7.043, 7.596, 0.227], [8.774, 4.389, 6.642]], "O": [[8.294, 1.436, 8.305], [8.593, 8.657, 1.386], [4.752, 10.354, 5.413], [0.743, 9.654, 2.893], [7.486, 2.0, 2.922], [5.987, 2.302, 5.855], [6.876, 5.336, 6.487], [2.983, 9.846, 9.689], [8.169, 6.147, 1.478], [9.464, 4.568, 8.579], [0.023, 7.87, 8.202], [4.407, 10.547, 2.339], [0.547, 7.169, 1.918], [5.933, 3.53, 8.865], [2.122, 4.945, 4.486], [4.226, 6.223, 5.451], [0.004, 1.824, 3.414], [6.9, 9.894, 3.822], [5.325, 8.565, 0.98], [4.874, 5.901, 8.386], [0.884, 0.143, 8.375], [10.239, 5.823, 6.166], [6.466, 5.595, 10.451], [3.453, 1.273, 7.339], [4.458, 8.063, 3.473], [3.255, 8.64, 7.365], [2.106, 5.856, 6.884], [1.999, 4.406, 1.699], [4.018, 4.42, 10.482], [8.618, 2.768, 5.496], [0.487, 9.381, 0.343], [10.487, 4.979, 0.287], [2.341, 1.019, 4.272], [3.726, 3.737, 6.295], [5.612, 0.124, 9.044], [9.027, 9.621, 9.128], [2.754, 8.642, 1.531], [8.333, 7.688, 7.449], [4.365, 2.613, 3.48], [5.631, 2.147, 0.758], [9.792, 8.548, 4.493], [10.485, 1.07, 10.53], [0.283, 10.67, 5.254], [8.946, 7.124, 9.935], [6.753, 4.625, 3.062], [7.856, 6.752, 4.061], [9.476, 4.668, 3.236], [6.272, 8.335, 9.237], [1.122, 3.54, 9.03], [8.207, 3.197, 10.822], [6.032, 8.177, 5.855], [2.467, 1.479, 0.721], [0.709, 2.332, 5.964], [7.47, 0.173, 0.394], [1.493, 8.196, 4.966], [1.891, 6.49, 9.589], [7.292, 10.386, 6.424]], "Si": [[8.113, 5.531, 2.963], [3.089, 5.112, 5.8], [1.144, 8.65, 1.654], [4.231, 8.915, 2.15], [6.273, 9.732, 5.342], [9.346, 8.075, 8.658], [5.297, 4.862, 9.585], [0.778, 1.311, 4.722], [0.377, 9.281, 4.436]], "Zn": [[8.281, 8.657, 3.257], [9.035, 7.297, 5.73], [7.12, 9.95, 8.355], [9.205, 2.607, 3.681], [3.06, 3.901, 3.118], [3.243, 6.91, 8.295], [0.882, 6.341, 5.131], [0.238, 4.845, 2.178], [6.274, 3.024, 4.108], [2.225, 5.252, 0.055], [1.547, 9.086, 8.501], [3.837, 2.638, 0.292], [6.086, 6.379, 4.931], [6.392, 7.085, 7.665], [9.913, 0.52, 8.516], [5.579, 3.88, 6.972], [7.649, 1.432, 6.463], [8.356, 5.06, 10.158], [3.938, 10.471, 8.011], [4.823, 9.456, 10.141], [2.94, 1.026, 2.471], [1.567, 0.183, 10.471], [9.927, 6.92, 0.768], [7.019, 3.347, 1.477]]}}, "structure_relaxed_by_dft": {"cubic_cell_side_angstrom": 10.713, "positions_angstrom": {"In": [[10.391, 2.901, 0.003], [1.731, 2.542, 7.749], [6.086, 0.737, 2.156], [6.722, 1.569, 9.737], [9.149, 9.94, 0.518], [3.323, 8.515, 5.357], [0.478, 5.579, 7.977], [4.082, 1.619, 5.363], [6.878, 7.171, 0.212], [8.892, 4.506, 5.926]], "O": [[8.163, 1.098, 8.305], [8.336, 8.234, 1.358], [4.578, 10.267, 5.404], [0.414, 9.74, 2.624], [7.541, 2.349, 2.571], [5.994, 2.269, 5.91], [6.9, 5.404, 6.118], [2.897, 9.698, 9.834], [7.835, 5.603, 1.577], [9.397, 4.511, 7.916], [0.051, 7.663, 8.264], [4.256, 10.226, 2.093], [0.221, 7.096, 2.35], [6.215, 3.444, 8.571], [1.774, 5.171, 4.203], [3.672, 6.389, 5.652], [0.361, 2.482, 3.287], [6.657, 9.985, 3.795], [5.076, 8.033, 0.966], [4.957, 5.605, 8.017], [1.011, 0.67, 8.427], [10.26, 6.13, 5.834], [6.186, 5.216, 10.379], [3.45, 1.541, 7.321], [4.372, 7.912, 3.568], [3.126, 8.586, 7.41], [2.133, 4.768, 6.937], [3.066, 4.27, 1.685], [3.775, 3.972, 9.7], [8.551, 2.579, 5.25], [0.372, 8.762, 0.247], [0.253, 4.624, 1.036], [2.327, 1.094, 4.285], [3.896, 3.871, 5.114], [5.438, 0.034, 8.974], [8.906, 9.333, 9.184], [2.527, 8.28, 1.757], [8.262, 7.545, 7.443], [4.749, 1.99, 3.299], [5.593, 2.35, 0.647], [9.417, 8.807, 4.421], [10.315, 0.844, 0.013], [10.662, 0.322, 4.882], [8.85, 6.644, 9.887], [6.148, 4.791, 3.444], [7.512, 6.955, 3.948], [8.917, 4.721, 3.735], [6.178, 8.07, 9.138], [0.975, 3.727, 9.282], [8.335, 3.162, 10.486], [5.867, 8.112, 5.83], [2.22, 1.637, 0.87], [0.774, 2.641, 5.913], [7.261, 0.101, 0.57], [1.29, 8.552, 4.78], [2.078, 6.391, 9.324], [7.182, 10.226, 6.373]], "Si": [[7.63, 5.527, 3.191], [2.782, 5.017, 5.463], [0.928, 8.432, 1.73], [4.088, 8.594, 2.131], [6.103, 9.655, 5.319], [9.223, 7.787, 8.727], [5.197, 4.554, 9.258], [0.844, 1.68, 4.65], [0.119, 9.56, 4.246]], "Zn": [[7.917, 8.702, 3.13], [8.818, 7.465, 5.644], [7.03, 9.745, 8.285], [9.213, 2.722, 3.371], [4.325, 3.933, 3.066], [3.385, 6.708, 7.877], [0.501, 6.643, 4.245], [1.338, 4.1, 2.603], [6.672, 2.84, 4.227], [2.163, 4.915, 10.594], [1.629, 8.328, 9.32], [3.723, 2.721, 0.48], [5.565, 6.503, 4.709], [6.373, 6.968, 7.447], [9.897, 0.526, 8.602], [5.681, 4.015, 6.639], [7.719, 1.381, 6.468], [8.018, 4.549, 9.182], [3.556, 10.474, 8.064], [4.791, 9.232, 10.075], [2.957, 0.933, 2.469], [1.576, 0.333, 10.329], [9.732, 6.203, 1.037], [7.018, 3.693, 1.124]]}}, "run_times": ["r²SCAN response to a field in our DFT code, 4 runs (95 to 100 atoms): 24 to 33 s each on one H100."]}